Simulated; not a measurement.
{"formula": "LaCrFeC2", "space_group": "I-4m2", "property": "optical response and colour of a metal", "method": {"name": "r²SCAN", "program": "dft", "known_error": "In our tests on 21 metals, its reflectance near 633 nm missed the measured one by 4 percentage points in the median, but by 19 to 28 in copper, TiN and AuAl₂, and in an earlier test by 38 in VN."}, "notes": ["The spectrum is that of independent particles, without local fields or spin–orbit coupling. The free electrons' damping isn't calculated, but taken as 0.1 eV. The transitions between bands are smeared by 0.1 eV, and their lifetimes, which would smooth peaks and dips, are left out.", "A reflectance is a flat surface's at normal incidence, and the colour is that of its mirror reflection in daylight. They and ε are means over polarisations. The film is free-standing and has that mean ε, and the sunlight is AM1.5G. The sphere is far smaller than the wavelength, and a value for a range is a mean over photon energy.", "These are the figures of the magnetic order that is given, and can change much with that order. The plasma energy and colour can be far off if the moments are false. r²SCAN misplaces the f levels of La, so the transitions from or to them are unreliable.", "The lowest plasmon is taken as the first energy at which ε₁ rises through zero with an ε₂ under 2, or under 5 if that zero is sharp. The strongest peak of energy loss can lie far higher. Over 8 eV ε₁ often grazes zero, so the plasmon can be many eV wide, and another zero could have counted. Its energy hasn't been tested against measurement.", "The remaining notes are on the crystal's structure and ground state.", "r²SCAN puts the magnetic metals Cr, Fe and Co too low in energy beside many of their compounds, so one that has been made can seem unstable, most of all where that element is among its competing phases.", "r²SCAN can give a metal moments that are too large, or that the real one lacks, and can choose the wrong order."], "structure": {"cell": {"a": 3.451, "c": 10.913}, "sites": [["La", "2a", 0, 0, 0], ["Cr", "2c", 0, 0.5, 0.25], ["Fe", "2d", 0, 0.5, 0.75], ["C", "4e", 0, 0, 0.3413]], "relaxed_in": "r²SCAN", "starting_structure": "a calculated one from the Alexandria database"}, "values": {"unscreened_plasma_energy_of_free_electrons_eV": 3.33, "least_unscreened_plasma_energy_over_polarisations_eV": 3.07, "polarisation_of_plasmon_and_onset": "across c", "lowest_plasmon_eV": 11.91, "interband_onset_eV": null, "reflectance_percent": {"450 nm": 43, "550 nm": 45, "633 nm": 53, "650 nm": 53}, "permittivity_at_633_nm": {"ε1": -0.25, "ε2": 17}, "interband_ε2": {"0.5 eV": 37, "0.75 eV": 36, "1 eV": 32, "1.25 eV": 25, "1.5 eV": 22, "2 eV": 16, "3 eV": 8.3, "5 eV": 9.3}, "plasmonic_quality_−ε1/ε2_at_633_nm": 0.02, "colour_CIELAB": {"L*": 74, "a*": 3, "b*": 5, "C*": 5}, "sunlight_absorbed_by_an_opaque_piece_percent": 48, "daylight_through_a_10_nm_film_percent": 31, "width_of_hyperbolic_range_eV": 0.0, "absorption_of_a_small_sphere_in_water_um2_per_um3": {"400 to 700 nm": 19, "700 to 1350 nm": 5.7}, "mean_interband_ε2_from_800_to_2500_nm": 31}, "ground_state": {"method": "r²SCAN", "program": "dft", "energy_above_hull_meV_per_atom": 90, "magnetic_order": "ferromagnetic"}, "notes_on_the_results": {"notes": ["The free electrons' plasma energy is 3.33 eV (3.5 across c and 3.1 along c). The plasmon is given for light polarised across c, where the crystal conducts best. That polarisation's ε₁ first rises through zero at 0.49 eV, but with an ε₂ of 46 that is too damped to count as a plasmon. The lowest zero that is sharp, or has little loss, is the plasmon at 11.91 eV.", "Up to 8 eV, the mean ε₂ of the transitions between bands has local peaks of 39 at 0.6 eV and 11 at 4.2 eV. For light polarised across c, the ε₂ of the transitions between bands is already over 1 at 0.3 eV, the lowest energy that is looked at, so no onset is given. A clear window, in which it stays under 1 just above the plasmon, is looked for only where the plasmon lies under 5 eV.", "At 633 nm, by axis, ε is 1.9 + 20i across c and −4.5 + 10i along c. Depending on the polarisation, it reflects 52% across c and 54% along c, a contrast of 2 points.", "The absorption of a small sphere of it in water has no strong, clear peak between 0.5 and 5 eV, but rises to 43 μm² per μm³ by 5 eV. The sphere's plasmon needs ε₁ near −3.5 and a small ε₂.", "From 4.95 eV to 6.49 eV, ε₁ is negative for one polarisation and positive for another, and that is the widest of several such stretches. But to count as hyperbolic it has to be larger in size than ε₂ in both, and no such range is 0.05 eV wide. Within that stretch it comes nearest at 5.68 eV, where ε is −1.3 + 8.2i across c and 4.7 + 9.5i along c."]}, "run_times": {"this_property": ["r²SCAN single point with independent-particle optics (5 atoms, 1,568 k-points, 784-point k-mesh for the optics, 72 bands, k·p interpolation between the k-points, spin-polarised): 2.2 min on 4 vCPUs (Intel Xeon)."]}}